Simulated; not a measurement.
{"formula": "CrPd8", "space_group": "I4/mmm", "property": "relaxed structure and formation energy", "method": {"name": "r²SCAN", "program": "dft", "known_error": "On magnetic metals in our tests, it missed measured formation enthalpies by 0.08 eV per atom and volumes by 2% on average. Its competing phases and elements may have used any of our builds. Put on one zero, their energies agreed within 0.13 meV per atom in nine of ten, but about one magnetic run in fifty ended in another state."}, "notes": ["A learned potential took the relaxation's first steps, and DFT finished it. No distortion of lower symmetry was looked for, except any that an order of spins or orbitals brings, so the crystal may be unstable against one.", "The hull is built from a list of measured and predicted phases of these elements, in the same method. Most of those were relaxed by a learned potential and then loosely by DFT, which in a few left the potential's cell as it was.", "In our tests the cohesive energies of 22 transition metals missed by 0.4 eV per atom on average, and a compound carries its elements' errors in proportion.", "The states at the Fermi level are averaged over about 0.1 eV.", "A label such as Pd1 counts that element's sites, in the structure's order.", "Our list of phases has no other structure of this formula, so none was compared.", "r²SCAN puts the magnetic metals Cr, Fe and Co too low in energy beside many of their compounds, so one that has been made can seem unstable, most of all where that element is among its competing phases. In our tests, the formation energies of CoSb, Co₂P, Zr₂Co, HfCo₂, FeGe, FeSi and Cr₃Si lay about 0.1 to 0.2 eV per atom above measured ones, but those of Pt's alloys with Cr or Fe (CrPt₃, FePt, FePt₃ and Fe₃Pt) lay about as far below.", "r²SCAN can give a metal moments that are too large, or that the real one lacks, and can choose the wrong order."], "structure": {"cell": {"a": 8.266, "c": 3.898}, "sites": [["Cr", "2a", 0, 0, 0], ["Pd", "8h", 0.3356, 0.3356, 0], ["Pd", "8i", 0.3302, 0, 0]], "relaxed_in": "r²SCAN", "before_relaxation": {"source": "a calculated one, made by putting other elements into a structure from the Materials Project or the Crystallography Open Database and relaxing it with the learned potential PET-OMat", "space_group": "I4/mmm", "cell": {"a": 8.211, "c": 3.952}, "sites": [["Cr", "2a", 0, 0, 0], ["Pd", "8h", 0.3376, 0.3376, 0], ["Pd", "8i", 0.3273, 0, 0]]}}, "values": {"formation_energy_eV_per_atom": -0.079, "energy_above_hull_meV_per_atom": 0, "cohesive_energy_eV_per_atom": 4.11, "band_gap_eV": 0.0, "states_at_fermi_level_per_eV_per_atom": 1.69, "unenhanced_sommerfeld_coefficient_mJ_per_K2_per_mol_of_atoms": 3.98, "density_g_per_cm3": 11.26, "volume_Å3_per_atom": 14.8, "magnetic_order": "antiferromagnetic", "kind_of_order_is_decided_in_this_method": true, "net_moment_μB_per_formula_unit": 0.0, "dimensions_of_bonding": 3, "is_polar": false, "nearest_neighbours_Å": {"Pd–Pd": 2.72, "Cr–Pd": 2.73}, "neighbours": {"Cr": "12 Pd (4 at 2.73 and 8 at 2.74 Å) [cuboctahedron]", "Pd1": "10 Pd at 2.72 to 2.79 Å and 2 Cr at 2.74 Å [cuboctahedron]", "Pd2": "1 Cr at 2.73 Å and 11 Pd at 2.74 to 2.81 Å [cuboctahedron]"}, "shortest_distances_of_other_pairs_Å": {"Cr–Cr": 3.9}, "lowest_mixture_of_other_formulas": [{"formula": "Pd", "share_of_atoms": 0.556}, {"formula": "CrPd3", "space_group": "Pm-3m", "share_of_atoms": 0.444, "formation_energy_eV_per_atom": -0.161, "structure_is_from": "the Materials Project"}], "energy_above_that_mixture_meV_per_atom": -7}, "notes_on_the_results": {"notes": ["The formation energy is relative to antiferromagnetic bcc Cr and fcc Pd (ferromagnetic in r²SCAN, unlike the real metal; the moments lower that metal by about 10 meV per Pd atom).", "The relaxed crystal is itself among the listed phases, one from OQMD."]}, "run_times": {"relaxation_and_ground_state": ["The learned potential PET-OMat, first guess at the structure, which DFT may not use (9 atoms): 5 s on 4 vCPUs (Intel Xeon).", "r²SCAN single point, 4 runs (9 atoms, spin-polarised): from 21 s (320 k-points, light settings) to 49 s (648 k-points) on 4 vCPUs (AMD EPYC), summing to 2.1 min.", "r²SCAN single point, 4 runs (18 atoms, spin-polarised, light settings): from 6 s (160 k-points) to 21 s (180 k-points) on 16 vCPUs (AMD EPYC), summing to 56 s.", "r²SCAN single point (18 atoms, 324 k-points, spin-polarised): 4 s on one H100 GPU.", "r²SCAN relaxation, 3 runs (spin-polarised): from 15 s (9 atoms, 320 k-points, 6 steps) to 86 s (18 atoms, 324 k-points, 4 steps) on 16 vCPUs, summing to 2.5 min.", "r²SCAN single point with band energies (18 atoms, 324 k-points, bands at 222 k-points, spin-polarised): 2.6 min on 16 vCPUs (Intel Xeon).", "Together these used 1.8 vCPU-hours and 4 s of an H100."]}}